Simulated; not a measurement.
{"formula": "SrTiPt2Zn", "space_group": "I-4m2", "property": "plasma frequency and Fermi velocity", "method": {"name": "r²SCAN", "program": "The DFT code and BoltzTraP2 26.3.1", "known_error": "In our tests on 28 metals, its plasma frequencies missed the measured ones by 13% in the median and were mostly too high, most of all in the magnets Fe and FeSn, at 1.7 and 2.6 times the measured."}, "notes": ["BoltzTraP2 interpolated the bands from 187 irreducible k-points. The sums over the Fermi surface are at 300 K, without spin–orbit coupling. The plasma frequency is Drude's, unscreened. All electrons are taken to have one mean free path λ, which isn't calculated. Correlations that make electrons heavier are left out."], "structure": {"cell": {"a": 4.178, "c": 11.523}, "sites": [["Sr", "2a", 0, 0, 0], ["Ti", "2c", 0, 0.5, 0.25], ["Pt", "4e", 0, 0, 0.3822], ["Zn", "2d", 0, 0.5, 0.75]], "relaxed_in": "r²SCAN", "starting_structure": "a calculated one from the Alexandria database"}, "values": {"plasma_frequency_eV": 2.92, "rms_fermi_velocity_1e5_m_per_s": 2.66, "resistivity_times_mean_free_path_1e-16_ohm_m2": 17.0, "lowest_plasma_frequency_eV": 2.38, "highest_plasma_frequency_eV": 3.16, "resistivity_times_mean_free_path_along_best_axis_1e-16_ohm_m2": 14.6, "resistivity_times_mean_free_path_along_worst_axis_1e-16_ohm_m2": 25.5}, "ground_state": {"method": "r²SCAN", "program": "dft", "energy_above_hull_meV_per_atom": 69, "magnetic_order": "none"}, "notes_on_the_results": {"notes": ["The plasma frequency is 3.16 eV in the ab plane and 2.38 along c, with a root mean square of 2.92. On their own k-mesh, these sums have 0.93 states per eV and atom at the Fermi level.", "The resistivity times λ is 14.6 × 10⁻¹⁶ Ω m² in the ab plane and 25.5 along c, with a harmonic mean of 17.0."]}, "run_times": {"this_property": ["r²SCAN single point with band energies, 3 runs (5 atoms, 512 k-points): from 23 s (bands at 87 k-points) to 90 s (bands at 320 k-points) on 4 vCPUs (Intel Xeon), summing to 2.4 min.", "BoltzTraP2, band interpolation and Boltzmann transport, 2 runs (5 atoms, 4 bands): 3 s (87 irreducible k-points) and 3 s (187 irreducible k-points) on 4 vCPUs (AMD EPYC).", "Together these used 10 vCPU-minutes."]}}